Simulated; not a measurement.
{"material": "amorphous Zr₀.₆Si₀.₄O₂ on GaN", "family": "amorphous insulators on GaN and silicon carbide", "design": {"channel": "GaN", "host": "Zr", "guest": "Si", "share": 0.4, "nitrogen": 0}, "what": "one periodic stack of amorphous Zr₀.₆Si₀.₄O₂ and GaN(0001), with two interfaces", "formula": "Ga120Zr22H18N120O83Si15", "method": "Quenched from the melt with the learned potential PET-MAD, and partly relaxed in r²SCAN with the channel's inner planes held. The barriers use this stack's line-up, HSE06 edges for the channel, and dielectric-dependent PBE0 edges for the vibrating glass. The channel is two mirrored halves, whose backs are capped with hydrogen and face each other across a gap.", "check_against_measurements": {"summary": "Barriers for holes were compared with 18 photoemission values from three groups, mostly of simple oxides on GaN. A change of insulator within one group's values was 0.63 eV off, against 1.03 eV for predicting no change, but among the metal oxides alone it was hardly better than predicting no change. Barriers for electrons failed the same check (1.6 eV off, no better than no change), and oxynitrides, the interface's own dipole and the other properties are unchecked.", "properties": {"barrier for holes": {"bar": "missed, with an error in a change of 0.63 eV, where 0.5 was allowed and predicting no change gives 1.03", "least_change_taken_as_resolved": "0.65 eV"}}, "failed": {"barrier for electrons": "an error in a change of 1.63 eV, against a bar of 0.50 and 1.60 for predicting no change"}}, "caveats": ["The hybrid's gaps of these glasses can miss those of real films by about 2 eV either way. Silica's is 9.9 eV against a measured 8.9 (Afanas'ev and Stesmans, 2000), and MgO's barriers on GaN are 2.3 eV for holes and 0.1 for electrons, against a measured 1.2 and 2.8 (Supardan and colleagues, 2019)."], "caution": "Some of these results are doubtful; see the notes after them.", "against_photoemission": "This very pair wasn't compared. In the check's ZrO₂ on GaN, the insulator's conduction edge over the channel's valence edge is 0.32 eV below one group's measured value, and the barrier for holes is 0.75 eV above one group's measured value. This design may miss by another amount.", "quench_ps": 13.8, "barriers_ev": {"electrons": 1.885, "holes": 1.685}, "r2scan_gap_at_one_k_point_ev": 2.089, "largest_force_left_ev_angstrom": 0.103, "structure_from_learned_potential": {"lattice_angstrom": [[9.567, 5.524, 0.0], [-9.567, 5.524, 0.0], [0.0, 0.0, 46.824]], "sites_fractional": [["Ga", 0.9963, 0.499, 0.5991], ["Ga", 0.161, 0.8356, 0.5996], ["Ga", 0.9952, 0.0044, 0.5996], ["Ga", 0.159, 0.331, 0.6005], ["Ga", 0.333, 0.6735, 0.6018], ["Ga", 0.331, 0.1665, 0.5994], ["Ga", 0.4873, 0.4954, 0.6017], ["Ga", 0.6669, 0.8377, 0.6009], ["Ga", 0.494, 0.9997, 0.599], ["Ga", 0.6619, 0.3397, 0.6], ["Ga", 0.8283, 0.6666, 0.5918], ["Ga", 0.8274, 0.1676, 0.598], ["N", 0.1648, 0.6691, 0.5869], ["N", 0.327, 0.9984, 0.585], ["N", 0.1652, 0.169, 0.5857], ["N", 0.3248, 0.5022, 0.5873], ["N", 0.4992, 0.8331, 0.5859], ["N", 0.4959, 0.337, 0.5851], ["N", 0.6575, 0.6633, 0.587], ["N", 0.8284, 0.0003, 0.5845], ["N", 0.6604, 0.1707, 0.5864], ["N", 0.8311, 0.5013, 0.5841], ["N", 0.994, 0.8366, 0.5851], ["N", 0.9973, 0.3344, 0.5849], ["Ga", 0.1672, 0.6671, 0.5447], ["Ga", 0.3328, 0.0002, 0.5439], ["Ga", 0.167, 0.1676, 0.5442], ["Ga", 0.3316, 0.5002, 0.5449], ["Ga", 0.4998, 0.8329, 0.5444], ["Ga", 0.4995, 0.3341, 0.5441], ["Ga", 0.6628, 0.666, 0.5439], ["Ga", 0.8327, 0.9997, 0.5437], ["Ga", 0.6657, 0.1672, 0.5443], ["Ga", 0.833, 0.4983, 0.5428], ["Ga", 0.0013, 0.8358, 0.5431], ["Ga", 0.0003, 0.3333, 0.5438], ["N", 0.0, 0.5, 0.5301], ["N", 0.1667, 0.8333, 0.5301], ["N", 0.0, 0.0, 0.5301], ["N", 0.1667, 0.3333, 0.5301], ["N", 0.3333, 0.6667, 0.5301], ["N", 0.3333, 0.1667, 0.5301], ["N", 0.5, 0.5, 0.5301], ["N", 0.6667, 0.8333, 0.5301], ["N", 0.5, 0.0, 0.5301], ["N", 0.6667, 0.3333, 0.5301], ["N", 0.8333, 0.6667, 0.5301], ["N", 0.8333, 0.1667, 0.5301], ["Ga", 0.0, 0.5, 0.4883], ["Ga", 0.1667, 0.8333, 0.4883], ["Ga", 0.0, 0.0, 0.4883], ["Ga", 0.1667, 0.3333, 0.4883], ["Ga", 0.3333, 0.6667, 0.4883], ["Ga", 0.3333, 0.1667, 0.4883], ["Ga", 0.5, 0.5, 0.4883], ["Ga", 0.6667, 0.8333, 0.4883], ["Ga", 0.5, 0.0, 0.4883], ["Ga", 0.6667, 0.3333, 0.4883], ["Ga", 0.8333, 0.6667, 0.4883], ["Ga", 0.8333, 0.1667, 0.4883], ["N", 0.1667, 0.6667, 0.4746], ["N", 0.3333, 1.0, 0.4746], ["N", 0.1667, 0.1667, 0.4746], ["N", 0.3333, 0.5, 0.4746], ["N", 0.5, 0.8333, 0.4746], ["N", 0.5, 0.3333, 0.4746], ["N", 0.6667, 0.6667, 0.4746], ["N", 0.8333, 1.0, 0.4746], ["N", 0.6667, 0.1667, 0.4746], ["N", 0.8333, 0.5, 0.4746], ["N", 0.0, 0.8333, 0.4746], ["N", 1.0, 0.3333, 0.4746], ["Ga", 0.1667, 0.6667, 0.4328], ["Ga", 0.3333, 1.0, 0.4328], ["Ga", 0.1667, 0.1667, 0.4328], ["Ga", 0.3333, 0.5, 0.4328], ["Ga", 0.5, 0.8333, 0.4328], ["Ga", 0.5, 0.3333, 0.4328], ["Ga", 0.6667, 0.6667, 0.4328], ["Ga", 0.8333, 1.0, 0.4328], ["Ga", 0.6667, 0.1667, 0.4328], ["Ga", 0.8333, 0.5, 0.4328], ["Ga", 0.0, 0.8333, 0.4328], ["Ga", 1.0, 0.3333, 0.4328], ["N", 0.0, 0.5, 0.4191], ["N", 0.1667, 0.8333, 0.4191], ["N", 0.0, 0.0, 0.4191], ["N", 0.1667, 0.3333, 0.4191], ["N", 0.3333, 0.6667, 0.4191], ["N", 0.3333, 0.1667, 0.4191], ["N", 0.5, 0.5, 0.4191], ["N", 0.6667, 0.8333, 0.4191], ["N", 0.5, 0.0, 0.4191], ["N", 0.6667, 0.3333, 0.4191], ["N", 0.8333, 0.6667, 0.4191], ["N", 0.8333, 0.1667, 0.4191], ["Ga", 0.0, 0.5, 0.3773], ["Ga", 0.1667, 0.8333, 0.3773], ["Ga", 0.0, 0.0, 0.3773], ["Ga", 0.1667, 0.3333, 0.3773], ["Ga", 0.3333, 0.6667, 0.3773], ["Ga", 0.3333, 0.1667, 0.3773], ["Ga", 0.5, 0.5, 0.3773], ["Ga", 0.6667, 0.8333, 0.3773], ["Ga", 0.5, 0.0, 0.3773], ["Ga", 0.6667, 0.3333, 0.3773], ["Ga", 0.8333, 0.6667, 0.3773], ["Ga", 0.8333, 0.1667, 0.3773], ["N", 0.1667, 0.6667, 0.3637], ["N", 0.3333, 1.0, 0.3637], ["N", 0.1667, 0.1667, 0.3637], ["N", 0.3333, 0.5, 0.3637], ["N", 0.5, 0.8333, 0.3637], ["N", 0.5, 0.3333, 0.3637], ["N", 0.6667, 0.6667, 0.3637], ["N", 0.8333, 1.0, 0.3637], ["N", 0.6667, 0.1667, 0.3637], ["N", 0.8333, 0.5, 0.3637], ["N", 0.0, 0.8333, 0.3637], ["N", 1.0, 0.3333, 0.3637], ["H", 0.3333, 1.0, 0.3419], ["H", 0.1667, 0.1667, 0.3419], ["H", 0.3333, 0.5, 0.3419], ["H", 0.5, 0.8333, 0.3419], ["H", 0.6667, 0.6667, 0.3419], ["H", 0.6667, 0.1667, 0.3419], ["H", 0.8333, 0.5, 0.3419], ["H", 0.0, 0.8333, 0.3419], ["H", 1.0, 0.3333, 0.3419], ["Ga", 0.0028, 0.5038, 0.003], ["Ga", 0.1748, 0.8375, 0.9993], ["Ga", 0.0097, 0.0051, 0.0013], ["Ga", 0.1725, 0.3429, 0.9986], ["Ga", 0.3423, 0.6723, 0.003], ["Ga", 0.3373, 0.1696, 0.9996], ["Ga", 0.5072, 0.5046, 0.0011], ["Ga", 0.6764, 0.8345, 0.9989], ["Ga", 0.5041, 0.9991, 0.0017], ["Ga", 0.6708, 0.3351, 0.0004], ["Ga", 0.842, 0.6716, 0.9988], ["Ga", 0.8373, 0.1674, 0.0006], ["N", 0.1727, 0.6718, 0.0148], ["N", 0.3387, 0.0029, 0.0138], ["N", 0.1724, 0.1763, 0.0132], ["N", 0.3384, 0.503, 0.0144], ["N", 0.5109, 0.8357, 0.0141], ["N", 0.5038, 0.3349, 0.0133], ["N", 0.6774, 0.6714, 0.0139], ["N", 0.84, 0.002, 0.0136], ["N", 0.6707, 0.1673, 0.0142], ["N", 0.8356, 0.503, 0.0139], ["N", 0.0087, 0.8378, 0.0135], ["N", 0.0026, 0.335, 0.0136], ["Ga", 0.1676, 0.6682, 0.0561], ["Ga", 0.3335, 0.0002, 0.0554], ["Ga", 0.1677, 0.1686, 0.0551], ["Ga", 0.3336, 0.4995, 0.0557], ["Ga", 0.5022, 0.8338, 0.0558], ["Ga", 0.5003, 0.3333, 0.0552], ["Ga", 0.6686, 0.6678, 0.0553], ["Ga", 0.8338, 0.9998, 0.0553], ["Ga", 0.6674, 0.1669, 0.0556], ["Ga", 0.833, 0.5006, 0.0556], ["Ga", 0.001, 0.8334, 0.0552], ["Ga", 0.0006, 0.3329, 0.0555], ["N", 0.0, 0.5, 0.0691], ["N", 0.1667, 0.8333, 0.0691], ["N", 0.0, 0.0, 0.0691], ["N", 0.1667, 0.3333, 0.0691], ["N", 0.3333, 0.6667, 0.0691], ["N", 0.3333, 0.1667, 0.0691], ["N", 0.5, 0.5, 0.0691], ["N", 0.6667, 0.8333, 0.0691], ["N", 0.5, 0.0, 0.0691], ["N", 0.6667, 0.3333, 0.0691], ["N", 0.8333, 0.6667, 0.0691], ["N", 0.8333, 0.1667, 0.0691], ["Ga", 0.0, 0.5, 0.1109], ["Ga", 0.1667, 0.8333, 0.1109], ["Ga", 0.0, 0.0, 0.1109], ["Ga", 0.1667, 0.3333, 0.1109], ["Ga", 0.3333, 0.6667, 0.1109], ["Ga", 0.3333, 0.1667, 0.1109], ["Ga", 0.5, 0.5, 0.1109], ["Ga", 0.6667, 0.8333, 0.1109], ["Ga", 0.5, 0.0, 0.1109], ["Ga", 0.6667, 0.3333, 0.1109], ["Ga", 0.8333, 0.6667, 0.1109], ["Ga", 0.8333, 0.1667, 0.1109], ["N", 0.1667, 0.6667, 0.1246], ["N", 0.3333, 1.0, 0.1246], ["N", 0.1667, 0.1667, 0.1246], ["N", 0.3333, 0.5, 0.1246], ["N", 0.5, 0.8333, 0.1246], ["N", 0.5, 0.3333, 0.1246], ["N", 0.6667, 0.6667, 0.1246], ["N", 0.8333, 1.0, 0.1246], ["N", 0.6667, 0.1667, 0.1246], ["N", 0.8333, 0.5, 0.1246], ["N", 0.0, 0.8333, 0.1246], ["N", 1.0, 0.3333, 0.1246], ["Ga", 0.1667, 0.6667, 0.1664], ["Ga", 0.3333, 1.0, 0.1664], ["Ga", 0.1667, 0.1667, 0.1664], ["Ga", 0.3333, 0.5, 0.1664], ["Ga", 0.5, 0.8333, 0.1664], ["Ga", 0.5, 0.3333, 0.1664], ["Ga", 0.6667, 0.6667, 0.1664], ["Ga", 0.8333, 1.0, 0.1664], ["Ga", 0.6667, 0.1667, 0.1664], ["Ga", 0.8333, 0.5, 0.1664], ["Ga", 0.0, 0.8333, 0.1664], ["Ga", 1.0, 0.3333, 0.1664], ["N", 0.0, 0.5, 0.1801], ["N", 0.1667, 0.8333, 0.1801], ["N", 0.0, 0.0, 0.1801], ["N", 0.1667, 0.3333, 0.1801], ["N", 0.3333, 0.6667, 0.1801], ["N", 0.3333, 0.1667, 0.1801], ["N", 0.5, 0.5, 0.1801], ["N", 0.6667, 0.8333, 0.1801], ["N", 0.5, 0.0, 0.1801], ["N", 0.6667, 0.3333, 0.1801], ["N", 0.8333, 0.6667, 0.1801], ["N", 0.8333, 0.1667, 0.1801], ["Ga", 0.0, 0.5, 0.2219], ["Ga", 0.1667, 0.8333, 0.2219], ["Ga", 0.0, 0.0, 0.2219], ["Ga", 0.1667, 0.3333, 0.2219], ["Ga", 0.3333, 0.6667, 0.2219], ["Ga", 0.3333, 0.1667, 0.2219], ["Ga", 0.5, 0.5, 0.2219], ["Ga", 0.6667, 0.8333, 0.2219], ["Ga", 0.5, 0.0, 0.2219], ["Ga", 0.6667, 0.3333, 0.2219], ["Ga", 0.8333, 0.6667, 0.2219], ["Ga", 0.8333, 0.1667, 0.2219], ["N", 0.1667, 0.6667, 0.2355], ["N", 0.3333, 1.0, 0.2355], ["N", 0.1667, 0.1667, 0.2355], ["N", 0.3333, 0.5, 0.2355], ["N", 0.5, 0.8333, 0.2355], ["N", 0.5, 0.3333, 0.2355], ["N", 0.6667, 0.6667, 0.2355], ["N", 0.8333, 1.0, 0.2355], ["N", 0.6667, 0.1667, 0.2355], ["N", 0.8333, 0.5, 0.2355], ["N", 0.0, 0.8333, 0.2355], ["N", 1.0, 0.3333, 0.2355], ["H", 0.3333, 1.0, 0.2573], ["H", 0.1667, 0.1667, 0.2573], ["H", 0.3333, 0.5, 0.2573], ["H", 0.5, 0.8333, 0.2573], ["H", 0.6667, 0.6667, 0.2573], ["H", 0.6667, 0.1667, 0.2573], ["H", 0.8333, 0.5, 0.2573], ["H", 0.0, 0.8333, 0.2573], ["H", 1.0, 0.3333, 0.2573], ["O", 0.9183, 0.1149, 0.6824], ["O", 0.2436, 0.9992, 0.8197], ["O", 0.5094, 0.9826, 0.9621], ["O", 0.1264, 0.8215, 0.7449], ["O", 0.473, 0.9709, 0.6369], ["O", 0.4231, 0.9132, 0.8251], ["O", 0.748, 0.8523, 0.9021], ["O", 0.0369, 0.5305, 0.9636], ["O", 0.5157, 0.8265, 0.9142], ["Zr", 0.3251, 0.3915, 0.8788], ["Si", 0.6525, 0.5641, 0.843], ["O", 0.2843, 0.8444, 0.6782], ["O", 0.3896, 0.0753, 0.8668], ["O", 0.7407, 0.0765, 0.91], ["O", 0.655, 0.9441, 0.861], ["Si", 0.1837, 0.5386, 0.9509], ["O", 0.1322, 0.4752, 0.6956], ["Zr", 0.5569, 0.3465, 0.7853], ["Zr", 0.844, 0.4844, 0.6673], ["O", 0.3407, 0.8025, 0.7327], ["O", 0.3446, 0.691, 0.6429], ["O", 0.7412, 0.3837, 0.7602], ["Si", 0.2661, 0.6333, 0.8605], ["Zr", 0.4603, 0.7127, 0.7276], ["Si", 0.8789, 0.54, 0.7565], ["O", 0.5266, 0.5376, 0.9636], ["O", 0.5378, 0.8896, 0.684], ["O", 0.1087, 0.2108, 0.7757], ["O", 0.5263, 0.1098, 0.7365], ["Zr", 0.0061, 0.6591, 0.9335], ["O", 0.8934, 0.9076, 0.7562], ["Si", 0.7269, 0.4707, 0.8938], ["O", 0.0069, 0.2944, 0.737], ["O", 0.0292, 0.8287, 0.8625], ["Zr", 0.6498, 0.153, 0.9406], ["O", 0.9976, 0.0412, 0.6373], ["O", 0.67, 0.3946, 0.6376], ["O", 0.7494, 0.5125, 0.8601], ["Zr", 0.3336, 0.0163, 0.7172], ["O", 0.1743, 0.3946, 0.9599], ["O", 0.9305, 0.5932, 0.7892], ["O", 0.253, 0.1188, 0.7352], ["Zr", 0.632, 0.294, 0.7203], ["O", 0.364, 0.1823, 0.637], ["O", 0.372, 0.5297, 0.7474], ["Zr", 0.5564, 0.8338, 0.8265], ["O", 0.4495, 0.0621, 0.9184], ["O", 0.6758, 0.564, 0.9103], ["O", 0.708, 0.838, 0.959], ["Zr", 0.3418, 0.8361, 0.9286], ["O", 0.6598, 0.4377, 0.689], ["Si", 0.391, 0.0174, 0.8058], ["O", 0.2309, 0.2607, 0.8446], ["O", 0.0193, 0.0116, 0.9611], ["Zr", 0.9554, 0.8301, 0.7236], ["O", 0.8875, 0.6806, 0.9604], ["Zr", 0.475, 0.3295, 0.6637], ["Zr", 0.7403, 0.922, 0.6769], ["Si", 0.9784, 0.2356, 0.7697], ["O", 0.7174, 0.7339, 0.8458], ["O", 0.3157, 0.7752, 0.8802], ["O", 0.3541, 0.2804, 0.787], ["O", 0.0051, 0.5235, 0.7418], ["Zr", 0.3132, 0.3208, 0.7419], ["O", 0.6119, 0.298, 0.8975], ["Zr", 0.9025, 0.8996, 0.8641], ["O", 0.3302, 0.2156, 0.9031], ["O", 0.1768, 0.8659, 0.9084], ["O", 0.9868, 0.6775, 0.6813], ["O", 0.3953, 0.5271, 0.9114], ["Si", 0.4471, 0.1711, 0.8945], ["O", 0.3288, 0.35, 0.6936], ["Si", 0.651, 0.9236, 0.8947], ["O", 0.125, 0.3161, 0.6418], ["O", 0.5146, 0.3668, 0.7427], ["O", 0.6555, 0.8706, 0.7365], ["O", 0.6824, 0.3133, 0.9619], ["O", 0.8761, 0.5077, 0.9072], ["O", 0.9636, 0.4893, 0.6369], ["O", 0.3461, 0.9497, 0.7747], ["Si", 0.7621, 0.9294, 0.7634], ["O", 0.8383, 0.634, 0.7379], ["Si", 0.1259, 0.8213, 0.6703], ["O", 0.8156, 0.8179, 0.6959], ["Si", 0.9777, 0.1664, 0.6504], ["O", 0.1481, 0.6516, 0.8415], ["O", 0.1196, 0.8384, 0.6368], ["Zr", 0.1707, 0.146, 0.8121], ["O", 0.2235, 0.6782, 0.7813], ["Zr", 0.8609, 0.0019, 0.937], ["O", 0.189, 0.844, 0.9589], ["O", 0.3288, 0.677, 0.9629], ["Si", 0.4164, 0.8478, 0.6598], ["Si", 0.2457, 0.7998, 0.7592], ["O", 0.6348, 0.5119, 0.8104], ["O", 0.2005, 0.4772, 0.8718], ["Zr", 0.1792, 0.0355, 0.9321], ["Zr", 0.5743, 0.6461, 0.9297], ["O", 0.5027, 0.4791, 0.8593], ["O", 0.6594, 0.8523, 0.7913], ["O", 0.3071, 0.1476, 0.9614], ["O", 0.5211, 0.1731, 0.8056], ["O", 0.822, 0.1425, 0.9607], ["O", 0.8447, 0.1707, 0.6363], ["O", 0.8268, 0.096, 0.771], ["O", 0.4353, 0.4719, 0.6404], ["O", 0.1283, 0.9339, 0.6931], ["O", 0.0119, 0.0234, 0.906], ["O", 0.3971, 0.6593, 0.8399], ["Zr", 0.0655, 0.5473, 0.8037], ["Zr", 0.228, 0.8803, 0.8594], ["O", 0.4504, 0.6309, 0.6911], ["O", 0.8494, 0.3609, 0.7015], ["O", 0.4581, 0.1777, 0.6917], ["O", 0.9913, 0.3502, 0.7935], ["Zr", 0.2923, 0.4836, 0.6704], ["Si", 0.0034, 0.414, 0.7175], ["O", 0.1781, 0.6196, 0.922], ["O", 0.9786, 0.0245, 0.8324], ["O", 0.6903, 0.8411, 0.6392]]}, "structure_after_r2scan": {"lattice_angstrom": [[9.567, 5.524, 0.0], [-9.567, 5.524, 0.0], [0.0, 0.0, 46.824]], "sites_fractional": [["Ga", 0.9972, 0.4981, 0.599], ["Ga", 0.1607, 0.8332, 0.5997], ["Ga", 0.9954, 0.0022, 0.5988], ["Ga", 0.1572, 0.3274, 0.6007], ["Ga", 0.3325, 0.67, 0.6014], ["Ga", 0.3311, 0.1646, 0.5989], ["Ga", 0.4872, 0.4928, 0.6018], ["Ga", 0.6668, 0.8361, 0.6012], ["Ga", 0.4925, 0.9959, 0.5991], ["Ga", 0.6623, 0.3371, 0.5996], ["Ga", 0.8293, 0.6659, 0.5925], ["Ga", 0.8275, 0.166, 0.5978], ["N", 0.1653, 0.6675, 0.5867], ["N", 0.3265, 0.9961, 0.585], ["N", 0.1655, 0.1678, 0.5855], ["N", 0.3243, 0.4987, 0.5875], ["N", 0.499, 0.8306, 0.5859], ["N", 0.4966, 0.3357, 0.5851], ["N", 0.6579, 0.6618, 0.5873], ["N", 0.8278, 0.9985, 0.5844], ["N", 0.6593, 0.1673, 0.5864], ["N", 0.8315, 0.5003, 0.5844], ["N", 0.9949, 0.8352, 0.5848], ["N", 0.9973, 0.3329, 0.5848], ["Ga", 0.1674, 0.6671, 0.5446], ["Ga", 0.3327, 0.9997, 0.5439], ["Ga", 0.1671, 0.1677, 0.5441], ["Ga", 0.3314, 0.4997, 0.545], ["Ga", 0.4999, 0.8327, 0.5444], ["Ga", 0.4996, 0.334, 0.5441], ["Ga", 0.6631, 0.666, 0.5441], ["Ga", 0.8323, 0.9994, 0.5437], ["Ga", 0.6654, 0.1666, 0.5443], ["Ga", 0.8332, 0.4985, 0.5429], ["Ga", 0.0012, 0.8354, 0.5431], ["Ga", 0.0005, 0.3332, 0.5438], ["N", 0.0, 0.5, 0.5301], ["N", 0.1667, 0.8333, 0.5301], ["N", 0.0, 0.0, 0.5301], ["N", 0.1667, 0.3333, 0.5301], ["N", 0.3333, 0.6667, 0.5301], ["N", 0.3333, 0.1667, 0.5301], ["N", 0.5, 0.5, 0.5301], ["N", 0.6667, 0.8333, 0.5301], ["N", 0.5, 0.0, 0.5301], ["N", 0.6667, 0.3333, 0.5301], ["N", 0.8333, 0.6667, 0.5301], ["N", 0.8333, 0.1667, 0.5301], ["Ga", 0.0, 0.5, 0.4883], ["Ga", 0.1667, 0.8333, 0.4883], ["Ga", 0.0, 0.0, 0.4883], ["Ga", 0.1667, 0.3333, 0.4883], ["Ga", 0.3333, 0.6667, 0.4883], ["Ga", 0.3333, 0.1667, 0.4883], ["Ga", 0.5, 0.5, 0.4883], ["Ga", 0.6667, 0.8333, 0.4883], ["Ga", 0.5, 0.0, 0.4883], ["Ga", 0.6667, 0.3333, 0.4883], ["Ga", 0.8333, 0.6667, 0.4883], ["Ga", 0.8333, 0.1667, 0.4883], ["N", 0.1667, 0.6667, 0.4746], ["N", 0.3333, 1.0, 0.4746], ["N", 0.1667, 0.1667, 0.4746], ["N", 0.3333, 0.5, 0.4746], ["N", 0.5, 0.8333, 0.4746], ["N", 0.5, 0.3333, 0.4746], ["N", 0.6667, 0.6667, 0.4746], ["N", 0.8333, 1.0, 0.4746], ["N", 0.6667, 0.1667, 0.4746], ["N", 0.8333, 0.5, 0.4746], ["N", 0.0, 0.8333, 0.4746], ["N", 1.0, 0.3333, 0.4746], ["Ga", 0.1667, 0.6667, 0.4328], ["Ga", 0.3333, 1.0, 0.4328], ["Ga", 0.1667, 0.1667, 0.4328], ["Ga", 0.3333, 0.5, 0.4328], ["Ga", 0.5, 0.8333, 0.4328], ["Ga", 0.5, 0.3333, 0.4328], ["Ga", 0.6667, 0.6667, 0.4328], ["Ga", 0.8333, 1.0, 0.4328], ["Ga", 0.6667, 0.1667, 0.4328], ["Ga", 0.8333, 0.5, 0.4328], ["Ga", 0.0, 0.8333, 0.4328], ["Ga", 1.0, 0.3333, 0.4328], ["N", 0.0, 0.5, 0.4191], ["N", 0.1667, 0.8333, 0.4191], ["N", 0.0, 0.0, 0.4191], ["N", 0.1667, 0.3333, 0.4191], ["N", 0.3333, 0.6667, 0.4191], ["N", 0.3333, 0.1667, 0.4191], ["N", 0.5, 0.5, 0.4191], ["N", 0.6667, 0.8333, 0.4191], ["N", 0.5, 0.0, 0.4191], ["N", 0.6667, 0.3333, 0.4191], ["N", 0.8333, 0.6667, 0.4191], ["N", 0.8333, 0.1667, 0.4191], ["Ga", 0.0, 0.5, 0.3773], ["Ga", 0.1667, 0.8333, 0.3773], ["Ga", 0.0, 0.0, 0.3773], ["Ga", 0.1667, 0.3333, 0.3773], ["Ga", 0.3333, 0.6667, 0.3773], ["Ga", 0.3333, 0.1667, 0.3773], ["Ga", 0.5, 0.5, 0.3773], ["Ga", 0.6667, 0.8333, 0.3773], ["Ga", 0.5, 0.0, 0.3773], ["Ga", 0.6667, 0.3333, 0.3773], ["Ga", 0.8333, 0.6667, 0.3773], ["Ga", 0.8333, 0.1667, 0.3773], ["N", 0.1667, 0.6667, 0.3637], ["N", 0.3333, 1.0, 0.3637], ["N", 0.1667, 0.1667, 0.3637], ["N", 0.3333, 0.5, 0.3637], ["N", 0.5, 0.8333, 0.3637], ["N", 0.5, 0.3333, 0.3637], ["N", 0.6667, 0.6667, 0.3637], ["N", 0.8333, 1.0, 0.3637], ["N", 0.6667, 0.1667, 0.3637], ["N", 0.8333, 0.5, 0.3637], ["N", 0.0, 0.8333, 0.3637], ["N", 1.0, 0.3333, 0.3637], ["H", 0.3333, 1.0, 0.3419], ["H", 0.1667, 0.1667, 0.3419], ["H", 0.3333, 0.5, 0.3419], ["H", 0.5, 0.8333, 0.3419], ["H", 0.6667, 0.6667, 0.3419], ["H", 0.6667, 0.1667, 0.3419], ["H", 0.8333, 0.5, 0.3419], ["H", 0.0, 0.8333, 0.3419], ["H", 1.0, 0.3333, 0.3419], ["Ga", 0.0017, 0.5016, 0.0029], ["Ga", 0.1736, 0.8359, 0.9987], ["Ga", 0.0086, 0.0035, 0.001], ["Ga", 0.1713, 0.3406, 0.9987], ["Ga", 0.3405, 0.6701, 0.0026], ["Ga", 0.3362, 0.1678, 0.9992], ["Ga", 0.506, 0.5028, 0.0009], ["Ga", 0.6754, 0.8321, 0.9987], ["Ga", 0.5027, 0.9967, 0.0012], ["Ga", 0.6692, 0.3321, 0.9999], ["Ga", 0.8412, 0.6694, 0.9984], ["Ga", 0.8358, 0.165, 0.0001], ["N", 0.1716, 0.6702, 0.0146], ["N", 0.3377, 0.001, 0.0136], ["N", 0.1717, 0.1745, 0.0131], ["N", 0.3372, 0.5015, 0.0142], ["N", 0.5095, 0.8332, 0.0138], ["N", 0.5029, 0.3331, 0.0131], ["N", 0.6767, 0.6693, 0.0137], ["N", 0.8389, 0.0, 0.0134], ["N", 0.6697, 0.1648, 0.014], ["N", 0.8343, 0.5005, 0.0136], ["N", 0.0077, 0.836, 0.0132], ["N", 0.0013, 0.3328, 0.0135], ["Ga", 0.1675, 0.6682, 0.0559], ["Ga", 0.3334, 1.0, 0.0552], ["Ga", 0.1676, 0.1684, 0.0551], ["Ga", 0.3334, 0.4995, 0.0556], ["Ga", 0.5021, 0.8336, 0.0556], ["Ga", 0.5001, 0.333, 0.055], ["Ga", 0.6687, 0.6677, 0.0551], ["Ga", 0.8336, 0.9996, 0.0552], ["Ga", 0.6672, 0.1665, 0.0555], ["Ga", 0.8326, 0.5003, 0.0554], ["Ga", 0.0009, 0.8332, 0.055], ["Ga", 0.0002, 0.3325, 0.0554], ["N", 0.0, 0.5, 0.0691], ["N", 0.1667, 0.8333, 0.0691], ["N", 0.0, 0.0, 0.0691], ["N", 0.1667, 0.3333, 0.0691], ["N", 0.3333, 0.6667, 0.0691], ["N", 0.3333, 0.1667, 0.0691], ["N", 0.5, 0.5, 0.0691], ["N", 0.6667, 0.8333, 0.0691], ["N", 0.5, 0.0, 0.0691], ["N", 0.6667, 0.3333, 0.0691], ["N", 0.8333, 0.6667, 0.0691], ["N", 0.8333, 0.1667, 0.0691], ["Ga", 0.0, 0.5, 0.1109], ["Ga", 0.1667, 0.8333, 0.1109], ["Ga", 0.0, 0.0, 0.1109], ["Ga", 0.1667, 0.3333, 0.1109], ["Ga", 0.3333, 0.6667, 0.1109], ["Ga", 0.3333, 0.1667, 0.1109], ["Ga", 0.5, 0.5, 0.1109], ["Ga", 0.6667, 0.8333, 0.1109], ["Ga", 0.5, 0.0, 0.1109], ["Ga", 0.6667, 0.3333, 0.1109], ["Ga", 0.8333, 0.6667, 0.1109], ["Ga", 0.8333, 0.1667, 0.1109], ["N", 0.1667, 0.6667, 0.1246], ["N", 0.3333, 1.0, 0.1246], ["N", 0.1667, 0.1667, 0.1246], ["N", 0.3333, 0.5, 0.1246], ["N", 0.5, 0.8333, 0.1246], ["N", 0.5, 0.3333, 0.1246], ["N", 0.6667, 0.6667, 0.1246], ["N", 0.8333, 1.0, 0.1246], ["N", 0.6667, 0.1667, 0.1246], ["N", 0.8333, 0.5, 0.1246], ["N", 0.0, 0.8333, 0.1246], ["N", 1.0, 0.3333, 0.1246], ["Ga", 0.1667, 0.6667, 0.1664], ["Ga", 0.3333, 1.0, 0.1664], ["Ga", 0.1667, 0.1667, 0.1664], ["Ga", 0.3333, 0.5, 0.1664], ["Ga", 0.5, 0.8333, 0.1664], ["Ga", 0.5, 0.3333, 0.1664], ["Ga", 0.6667, 0.6667, 0.1664], ["Ga", 0.8333, 1.0, 0.1664], ["Ga", 0.6667, 0.1667, 0.1664], ["Ga", 0.8333, 0.5, 0.1664], ["Ga", 0.0, 0.8333, 0.1664], ["Ga", 1.0, 0.3333, 0.1664], ["N", 0.0, 0.5, 0.1801], ["N", 0.1667, 0.8333, 0.1801], ["N", 0.0, 0.0, 0.1801], ["N", 0.1667, 0.3333, 0.1801], ["N", 0.3333, 0.6667, 0.1801], ["N", 0.3333, 0.1667, 0.1801], ["N", 0.5, 0.5, 0.1801], ["N", 0.6667, 0.8333, 0.1801], ["N", 0.5, 0.0, 0.1801], ["N", 0.6667, 0.3333, 0.1801], ["N", 0.8333, 0.6667, 0.1801], ["N", 0.8333, 0.1667, 0.1801], ["Ga", 0.0, 0.5, 0.2219], ["Ga", 0.1667, 0.8333, 0.2219], ["Ga", 0.0, 0.0, 0.2219], ["Ga", 0.1667, 0.3333, 0.2219], ["Ga", 0.3333, 0.6667, 0.2219], ["Ga", 0.3333, 0.1667, 0.2219], ["Ga", 0.5, 0.5, 0.2219], ["Ga", 0.6667, 0.8333, 0.2219], ["Ga", 0.5, 0.0, 0.2219], ["Ga", 0.6667, 0.3333, 0.2219], ["Ga", 0.8333, 0.6667, 0.2219], ["Ga", 0.8333, 0.1667, 0.2219], ["N", 0.1667, 0.6667, 0.2355], ["N", 0.3333, 1.0, 0.2355], ["N", 0.1667, 0.1667, 0.2355], ["N", 0.3333, 0.5, 0.2355], ["N", 0.5, 0.8333, 0.2355], ["N", 0.5, 0.3333, 0.2355], ["N", 0.6667, 0.6667, 0.2355], ["N", 0.8333, 1.0, 0.2355], ["N", 0.6667, 0.1667, 0.2355], ["N", 0.8333, 0.5, 0.2355], ["N", 0.0, 0.8333, 0.2355], ["N", 1.0, 0.3333, 0.2355], ["H", 0.3333, 1.0, 0.2573], ["H", 0.1667, 0.1667, 0.2573], ["H", 0.3333, 0.5, 0.2573], ["H", 0.5, 0.8333, 0.2573], ["H", 0.6667, 0.6667, 0.2573], ["H", 0.6667, 0.1667, 0.2573], ["H", 0.8333, 0.5, 0.2573], ["H", 0.0, 0.8333, 0.2573], ["H", 1.0, 0.3333, 0.2573], ["O", 0.9068, 0.0954, 0.682], ["O", 0.2417, 0.9803, 0.8192], ["O", 0.5057, 0.9758, 0.9617], ["O", 0.1175, 0.7983, 0.7443], ["O", 0.4603, 0.9558, 0.6366], ["O", 0.4263, 0.8968, 0.8234], ["O", 0.7436, 0.8422, 0.9018], ["O", 0.0328, 0.5248, 0.9634], ["O", 0.5114, 0.8156, 0.9137], ["Zr", 0.3189, 0.378, 0.8781], ["Si", 0.6467, 0.5511, 0.8424], ["O", 0.2754, 0.8265, 0.6778], ["O", 0.384, 0.0616, 0.866], ["O", 0.7348, 0.0654, 0.9095], ["O", 0.6514, 0.9314, 0.8602], ["Si", 0.1786, 0.5317, 0.9505], ["O", 0.1281, 0.4598, 0.6952], ["Zr", 0.5536, 0.3308, 0.7852], ["Zr", 0.8416, 0.4654, 0.6673], ["O", 0.3344, 0.7823, 0.7321], ["O", 0.3408, 0.6773, 0.6425], ["O", 0.7364, 0.3608, 0.7603], ["Si", 0.2648, 0.623, 0.8596], ["Zr", 0.4547, 0.6926, 0.7279], ["Si", 0.8739, 0.5173, 0.7567], ["O", 0.5192, 0.5323, 0.9633], ["O", 0.5279, 0.8746, 0.6837], ["O", 0.1024, 0.1836, 0.775], ["O", 0.5234, 0.0852, 0.7347], ["Zr", 0.0005, 0.6499, 0.9329], ["O", 0.8843, 0.8838, 0.7547], ["Si", 0.7204, 0.4609, 0.8936], ["O", 0.0126, 0.2775, 0.7364], ["O", 0.0202, 0.8097, 0.862], ["Zr", 0.6456, 0.1448, 0.94], ["O", 0.9934, 0.0315, 0.6366], ["O", 0.6694, 0.3829, 0.6376], ["O", 0.7467, 0.5059, 0.8601], ["Zr", 0.3314, 0.9963, 0.7159], ["O", 0.17, 0.3884, 0.9598], ["O", 0.9268, 0.571, 0.7894], ["O", 0.2537, 0.1005, 0.7345], ["Zr", 0.6274, 0.2735, 0.7202], ["O", 0.3622, 0.1726, 0.6365], ["O", 0.3686, 0.5091, 0.7471], ["Zr", 0.5581, 0.8162, 0.8254], ["O", 0.4456, 0.051, 0.9176], ["O", 0.6699, 0.5551, 0.9099], ["O", 0.706, 0.8326, 0.9588], ["Zr", 0.3379, 0.8269, 0.928], ["O", 0.6583, 0.4184, 0.6893], ["Si", 0.3888, 0.9977, 0.8047], ["O", 0.2253, 0.2454, 0.8446], ["O", 0.0173, 0.0088, 0.9609], ["Zr", 0.9465, 0.8035, 0.7224], ["O", 0.8834, 0.6743, 0.9598], ["Zr", 0.4743, 0.3162, 0.6636], ["Zr", 0.7296, 0.9012, 0.6787], ["Si", 0.9762, 0.2146, 0.7688], ["O", 0.7072, 0.721, 0.8446], ["O", 0.3136, 0.7641, 0.8795], ["O", 0.3496, 0.2641, 0.7873], ["O", 0.0009, 0.501, 0.7423], ["Zr", 0.3052, 0.298, 0.7416], ["O", 0.6052, 0.2882, 0.8964], ["Zr", 0.8968, 0.8848, 0.8637], ["O", 0.3234, 0.2006, 0.9025], ["O", 0.173, 0.8548, 0.9077], ["O", 0.9797, 0.6595, 0.6823], ["O", 0.3908, 0.5171, 0.9106], ["Si", 0.4415, 0.1584, 0.8935], ["O", 0.3253, 0.3352, 0.6935], ["Si", 0.6464, 0.913, 0.894], ["O", 0.1212, 0.304, 0.6421], ["O", 0.5085, 0.343, 0.7429], ["O", 0.654, 0.8578, 0.7331], ["O", 0.6739, 0.303, 0.9615], ["O", 0.8679, 0.4948, 0.9077], ["O", 0.9661, 0.4834, 0.6369], ["O", 0.3388, 0.9314, 0.7735], ["Si", 0.7562, 0.9106, 0.7611], ["O", 0.8307, 0.6086, 0.7379], ["Si", 0.1169, 0.8027, 0.6701], ["O", 0.8081, 0.7919, 0.6946], ["Si", 0.9698, 0.1526, 0.6503], ["O", 0.1485, 0.6428, 0.8406], ["O", 0.106, 0.8159, 0.6367], ["Zr", 0.1708, 0.1297, 0.8119], ["O", 0.2187, 0.6599, 0.7808], ["Zr", 0.8574, 0.9942, 0.9366], ["O", 0.1849, 0.8396, 0.9583], ["O", 0.3234, 0.6713, 0.9624], ["Si", 0.4089, 0.8328, 0.6593], ["Si", 0.2387, 0.7801, 0.7584], ["O", 0.6328, 0.4991, 0.8098], ["O", 0.196, 0.4658, 0.8708], ["Zr", 0.1766, 0.0257, 0.9322], ["Zr", 0.5681, 0.6378, 0.9291], ["O", 0.4971, 0.4632, 0.8586], ["O", 0.6487, 0.8306, 0.7883], ["O", 0.3058, 0.1415, 0.961], ["O", 0.5168, 0.1549, 0.8041], ["O", 0.8187, 0.1368, 0.9603], ["O", 0.844, 0.1688, 0.6362], ["O", 0.8226, 0.0772, 0.7689], ["O", 0.4341, 0.4603, 0.6405], ["O", 0.12, 0.9159, 0.6928], ["O", 0.0075, 0.009, 0.906], ["O", 0.3949, 0.6451, 0.8393], ["Zr", 0.0635, 0.5269, 0.8034], ["Zr", 0.2202, 0.8649, 0.8591], ["O", 0.4467, 0.617, 0.691], ["O", 0.8472, 0.3412, 0.7017], ["O", 0.4542, 0.1611, 0.6909], ["O", 0.991, 0.3293, 0.7927], ["Zr", 0.2882, 0.467, 0.6701], ["Si", 0.0011, 0.3951, 0.7175], ["O", 0.1721, 0.6103, 0.9214], ["O", 0.9759, 0.0075, 0.8322], ["O", 0.6849, 0.8373, 0.6397]]}, "definitions": "The barrier for holes is the channel's valence edge less the insulator's, and that for electrons is the insulator's conduction edge less the channel's. By our own rule, the glass's valence edge passes over one filled level for every 20 anions, which in oxides usually puts it 0.2 to 0.7 eV under the highest, and with nitrogen can put it further. Its conduction edge passes over up to as many empty levels that are spread over fewer than ten atoms.", "notes_on_the_results": {"known_limit": "Against 12 measured cases on GaN and SiC, ten of this method's conduction edges were within about 0.8 eV, as often high as low. MgO's was about 3 eV too low, and that of an oxide of Al and Ti 1.5 eV too high. So a change in the barrier for electrons between insulators was no better than predicting none. "}, "run_times": ["r²SCAN and HSE06 on the channel's crystal (4 atoms): 11 s on 16 vCPUs (Intel Xeon).", "melt, quench and vibrations of the glass with PET-MAD, 6 runs (105 atoms): 1,181 to 1,304 s each on 4 vCPUs (Intel Xeon).", "r²SCAN relaxation of the glass in the DFT code, 6 runs (105 atoms): 92 to 478 s each on 16 vCPUs (AMD EPYC, Intel Xeon).", "levels of the glass in the DFT code, once with HSE06 and twice with dielectric-dependent PBE0, 6 runs (105 atoms): 206 to 408 s each on 16 vCPUs (AMD EPYC, Intel Xeon).", "melt and quench of the insulator on the channel with PET-MAD, 10 runs (288 atoms): 1,072 to 1,802 s each on 16 vCPUs (AMD EPYC).", "r²SCAN relaxation of the stack in the DFT code, 10 runs (378 atoms): 328 to 845 s each on 16 vCPUs (AMD EPYC, Intel Xeon)."]}